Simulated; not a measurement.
{"formula": "CaSnSb2", "space_group": "I4/mcm", "property": "orbital make-up of the electronic states", "method": {"name": "r²SCAN+rVV10, with Löwdin's projections of the states", "program": "our DFT code", "known_error": "In our tests on 61 crystals, our DFT code and VASP agreed within 0.05 eV on a centre and 1 point on a share nine times in ten, but another choice of orbitals often changes a share by 10 to 60% of itself, and typically moves a centre by 0.1 eV, or by 0.3 for an early metal's d and 0.7 for a metal's p."}, "notes": ["Our DFT code projects the states on free atoms' orbitals, made orthogonal by Löwdin's method, and our own script averages over energy, so counts and shares are approximate.", "A shell's centre is the mean energy of the middle 80% of its filled states, over all its element's atoms, and its marks are the means around their 10% and 90% points. Its count includes its share of the bonds, so a formally empty shell has one too.", "Energies are from the Fermi level, and states are counted down to −17 eV. A shell may have gaps between its marks, so its centre is a mean and needn't be a level. Weight in a distant band can pull a mark far out, and the centre too.", "Densities of states are of both spins, and are converged to about 5%, except beside narrow peaks and in dips. Those at the Fermi level are averaged over about 0.1 eV, so beside a steep edge they take in its tail.", "The rest of the states lies in shells that aren't named, such as most elements' outer s, or in no orbital, as between the atoms. Most metals' empty p shells aren't projected on, so their neighbours' counts and shares take in part of that weight.", "The empty d shell of Ca is projected on for the shares, and not for the counts.", "The d shell of Ca is wide enough to take in part of the neighbours' states, so its weight at the Fermi level can be too high.", "These states are calculated without spin–orbit coupling, which would split Sb 5p and Sn 5p."], "structure": {"cell": {"a": 8.071, "c": 7.095}, "sites": [["Ca", "4a", 0, 0, 0.25], ["Sn", "4b", 0, 0.5, 0.25], ["Sb", "8h", 0.1983, 0.6983, 0]], "relaxed_in": "r²SCAN+rVV10", "starting_structure": "a calculated one from the Alexandria database"}, "values": {"filled_shells": {"Sn 5s": {"electrons_per_atom": 1.5, "centre_eV": -7.63, "lower_mark_eV": -11.2, "upper_mark_eV": -3.8}, "Sn 5p": {"electrons_per_atom": 2.4, "centre_eV": null, "lower_mark_eV": null, "upper_mark_eV": -1.2}, "Sb 5s": {"electrons_per_atom": 1.8, "centre_eV": -8.99, "lower_mark_eV": -10.9, "upper_mark_eV": -4.5}, "Sb 5p": {"electrons_per_atom": 3.9, "centre_eV": -2.4, "lower_mark_eV": -5.5, "upper_mark_eV": -0.8}}, "states_at_the_fermi_level_per_eV_per_atom": 0.21, "mean_states_per_eV_per_atom_in_ranges_from_the_fermi_level": {"−1.5 to 0 eV": 0.47, "−0.3 to 0 eV": 0.19, "0 to 0.3 eV": 0.27, "0 to 1.5 eV": 0.27}, "shares_at_the_fermi_level_percent": {"Sb 5p": 63, "Ca 3d": 12, "Sn 5s": 9, "Sn 5p": 9, "Sb 5s": 3, "the rest": 4}, "states_at_the_fermi_level_per_eV_per_atom_of_its_element": {"Ca 3d": 0.1, "Sn 5s": 0.079, "Sn 5p": 0.073, "Sb 5s": 0.012, "Sb 5p": 0.26}}, "ground_state": {"method": "r²SCAN+rVV10", "program": "our DFT code", "energy_above_hull_meV_per_atom": 37, "magnetic_order": "none"}, "notes_on_the_results": {"notes": ["Part of Sn 5p lies far down, among the s bands, which pull its lower mark down to −9.8 eV, and can pull its centre too, which comes out at −4.10 eV, so neither is given as a value.", "Within 1.5 eV of the Fermi level the density of states, per eV and atom and averaged over about 0.1 eV, is highest (0.75) at −0.95 eV. Within 1.5 eV of the Fermi level it is lowest (0.18) at +0.60 eV."]}, "run_times": {"this_property": ["Our DFT code, r²SCAN+rVV10 single point with density of states, 2 runs (8 atoms, 7×7×7 k-mesh, 13×13×13 k-mesh for the density of states): 18 to 23 s each on 16 vCPUs (AMD EPYC).", "Of these, the runs added for the analysis of the shells (methods run: r²SCAN+rVV10) used 6.1 vCPU-minutes.", "Of these, the runs added for the analysis of the Fermi level (methods run: r²SCAN+rVV10) used 4.8 vCPU-minutes.", "A calculation may also rest on runs that weren't added for it."]}}